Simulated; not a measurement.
{"formula": "FeCm4OS6", "space_group": "P6_3mc", "property": "electric field gradients and quadrupole couplings", "method": {"name": "r²SCAN", "program": "dft", "known_error": "In our tests on 74 crystals, none a known magnet or with a U, 83 quadrupole couplings lay typically 10% from the measured ones, but small ones can be far off, and in four salts with nearly degenerate d orbitals Fe's Mössbauer splittings were mostly 1.6 to 3 times too large."}, "notes": ["The gradients are for atoms at rest. Vzz is the tensor's principal value of largest size. A coupling is the size of eQVzz/h, for the isotope's tabulated quadrupole moment Q (Stone, IAEA, INDC(NDS)-0833, 2021). A site's number counts its element's sites in the structure's order.", "Spin–orbit coupling is left out, which can move the gradients at and beside Cm. In our tests it moved some heavy elements' by next to nothing, and Bi's in Bi₂Se₃ by over half.", "The remaining notes are on the crystal's structure and ground state.", "Nearly all the compounds of Cm from which the hull is built are copies of like elements' compounds, so a missing competing phase is likelier than usual.", "r²SCAN can choose the wrong magnetic order, or give one to a crystal that really has none."], "caution": "Some of these results are doubtful; see the notes after them.", "structure": {"cell": {"a": 9.222, "c": 6.637}, "sites": [["Fe", "2a", 0, 0, 0], ["Cm", "2b", "1/3", "2/3", 0.2019], ["Cm", "6c", 0.1974, 0.8026, 0.6727], ["O", "2b", "1/3", "2/3", 0.5488], ["S", "6c", 0.1227, 0.8773, 0.2768], ["S", "6c", 0.4683, 0.5317, 0.9512]], "relaxed_in": "r²SCAN", "starting_structure": "a guess, made by putting other elements into another crystal's structure, with its cell estimated from like compounds, by learned potentials and a fit to DFT's volumes"}, "values": {"sites": {"Fe": {"Vzz_1e21_V_per_m2": 14.8, "asymmetry": 0.01}, "Cm1": {"Vzz_1e21_V_per_m2": null}, "Cm2": {"Vzz_1e21_V_per_m2": null}, "O": {"Vzz_1e21_V_per_m2": 0.78, "asymmetry": 0.07, "Vzz_axis": "towards a neighbouring Cm", "isotope": "17O", "quadrupole_coupling_size_MHz": 0.485, "highest_NQR_line_MHz": 0.145}, "S1": {"Vzz_1e21_V_per_m2": -4.45, "asymmetry": 0.28, "isotope": "33S", "quadrupole_coupling_size_MHz": 7.47, "highest_NQR_line_MHz": 3.78}, "S2": {"Vzz_1e21_V_per_m2": -1.99, "asymmetry": 0.53, "isotope": "33S", "quadrupole_coupling_size_MHz": 3.35, "highest_NQR_line_MHz": 1.75}}}, "ground_state": {"method": "r²SCAN", "program": "dft", "energy_above_hull_meV_per_atom": 40, "magnetic_order": "ferrimagnetic"}, "notes_on_the_results": {"notes": ["In 10²¹ V/m², Vzz comes out as −57.7 (asymmetry 0.01) at Cm1 and −38.2 (asymmetry 0.20) at Cm2. That isn't given as a value, since the f shell may be partly filled, and this calculation can't be relied on for which of its orbitals are filled.", "Among the atoms of O, Vzz lies along 2 different directions.", "By Löwdin's projections, O's p orbital along the axis of Vzz holds 1.62 electrons, and the two across it 1.64 each on average. These counts move charge from anions to cations, so they compare only between sites with like neighbours, and to about 0.03 electron. In our tests an imbalance of under 0.2 electron followed the gradient poorly.", "The gradients are those of the magnetic state, whose order, uneven filling of the orbitals or slight distortion can give a site a gradient or an asymmetry that the structure's symmetry forbids. Where it makes a site's atoms differ, the largest is given. Vzz runs from +0.71 to +0.78 at O, from −12.2 to +14.8 at Fe, from −38.2 to −36.4 at Cm2, from −4.45 to −3.87 at S1 and from −1.99 to +1.71 at S2. An NQR line leaves out the hyperfine field of that order, which would split it.", "The remaining notes are on the crystal's structure and ground state.", "In its magnetic order, a distortion strains the crystal by up to 0.7% and shifts atoms by up to 0.08 Å, which is averaged out in the structure that is given.", "Without a U, the gap in r²SCAN of a compound with moments on an open d shell can be several times too narrow."]}, "run_times": {"this_property": ["r²SCAN single point with electric field gradients (24 atoms, 96 k-points, spin-polarised): 4.2 min on 16 vCPUs (Intel Xeon).", "r²SCAN single point (24 atoms, 96 k-points, spin-polarised): 5.7 min on 16 vCPUs (Intel Xeon).", "Together these used 2.7 vCPU-hours."]}}